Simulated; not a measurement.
{"formula": "Pr5As2O10Cl", "space_group": "C2/m", "property": "large polarons", "method": {"name": "r²SCAN, by Fröhlich's model and Feynman's solution of it, from the band masses, the Born charges and the vibrations at Γ", "program": "our DFT code", "known_error": "In our tests on six simple semiconductors and halides, the electrons' coupling lay within 20% of the value that follows from measurements in five (listed by Devreese, arXiv:cond-mat/0004497) and was half of it in CuCl (whose measured phonon we took from memory), and holes, edges of d or f bands and compounds of Pb, Bi or Po weren't tested; none of those tests used our PAW files with 4f in the core."}, "notes": ["Spin–orbit coupling is left out. Where an edge is made of the levels of As, other than s levels, it can change that carrier's mass severalfold, and the other values change with the mass.", "With 4f held in the core, the band edges are those of the other electrons, and the real crystal may have a 4f level between them.", "Masses are in electron masses, at the polar phonons' energy from each band edge, and α is the Fröhlich coupling. The model leaves out short-range forces, which can trap a carrier whatever its α.", "Here k is in the reciprocal vectors of the cell that is given.", "The remaining notes are on the crystal's structure and ground state.", "Pr is calculated as trivalent, with its 4f electrons held in the core, so their moment and levels are left out. Its PAW file is pslibrary's, regenerated with an added f projector that was set by agreement with VASP.", "Pr's filled 4f level can really lie above the anions' bands, and narrow the gap greatly.", "The gap in r²SCAN is usually too narrow, unless a real 4f level lies inside it."], "values": {"electron_frohlich_coupling": 3.46, "electron_polaron_binding_meV": 148, "electron_polaron_mass_m_e": 1.7, "hole_frohlich_coupling": 7.62, "hole_polaron_binding_meV": null, "hole_polaron_mass_m_e": null, "mean_longitudinal_polar_phonon_meV": 41}, "structure": {"cell": {"a": 12.607, "b": 5.738, "c": 9.162, "beta": 116.93}, "sites": [["Pr", "2a", 0, 0, 0], ["Pr", "4i", 0.2515, 0, 0.8687], ["Pr", "4i", 0.5023, 0, 0.2944], ["As", "4i", 0.2165, 0, 0.3901], ["O", "4i", 0.3574, 0, 0.3936], ["O", "8j", 0.1197, 0.2539, 0.9158], ["O", "8j", 0.143, 0.2322, 0.2485], ["Cl", "2c", 0, 0, 0.5]], "relaxed_in": "r²SCAN", "starting_structure": "a calculated one from the Materials Project"}, "ground_state": {"method": "r²SCAN", "program": "our DFT code", "energy_above_hull_meV_per_atom": 0, "magnetic_order_without_4f_moments": "none"}, "notes_on_the_results": {"notes": ["ε∞ is 4.08 and ε₀ is 20.9, and 1/ε∞ − 1/ε₀, as a mean over directions, is 0.195. The longitudinal polar modes that screen most lie between 9 and 86 meV. One mean stands for them only roughly.", "Electrons, at Γ: the conductivity mass is 0.80, and α uses ⟨√m⟩² = 0.79. Summed over the polar modes, α is 3.46, and with a mean phonon of 41 meV the length √(ħ/2mω) is 10.9 Å. The polaron is bound by 148 meV, and its mass is 1.7.", "Holes, at the zone-boundary point k = (0.5, 0.5, 0): the conductivity mass is 3.8, and α uses ⟨√m⟩² = 3.8. Summed over the polar modes, α is 7.62, and with a mean phonon of 41 meV the length √(ħ/2mω) is 4.9 Å. The polaron is bound by 371 meV, and its mass is 130. With the band's anisotropy, the coupling adds to the polaron's mass, to first order, as α = 9.27 would in a round band. By direction and band, the masses run from about 1.6 to 12 or more, so one mass stands for them only roughly. The polaron's binding and mass count as no value, since so strongly coupled a carrier may well trap itself and hop, which a large polaron's model doesn't describe.", "Each band within 0.12 eV of an edge is calculated out to 0.4 Å⁻¹ from it, and interpolated smoothly between the calculated directions. The conductivity mass is from the carriers' mean squared speed in those bands, by Boltzmann's weights. Their kT is set to two fifths of the phonons' energy, so that a parabolic band's current would be carried at that energy.", "For the coupling and the range of masses, a band is taken as a parabola in each direction, which understates α and the polaron's mass where it flattens further out. Where it doesn't reach the phonons' energy, the parabola is fitted where it comes nearest to that, and is rough. In the coupling, a split-off band counts by its Boltzmann factor at 300 K, or is left out if it's over 0.04 eV away and flat in some direction. A polaron's mass is the conductivity mass times the factor that Feynman's whole solution gives for the ellipsoid that best fits its band."]}, "run_times": {"this_property": ["Our DFT code, r²SCAN DFPT Γ-point phonons, permittivity and Born charges with their ground state (18 atoms, 36 k-points, 96-point k-mesh for the field's response in a reduced basis): 14 min on 16 vCPUs (Intel Xeon).", "Our DFT code, r²SCAN single point with band energies, 2 runs (18 atoms, 36 k-points): 13 s (bands at 105 k-points) and 20 s (bands at 189 k-points) on 16 vCPUs (AMD EPYC).", "Together these used 3.8 vCPU-hours."]}}